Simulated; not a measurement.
{"formula": "Nb3Sb(PO4)6", "space_group": "Pc", "property": "effective masses", "method": {"name": "r²SCAN without spin–orbit coupling or phonons, as the bare bands' conductivity masses, averaged over each edge's carriers at 300 K", "program": "The DFT code and BoltzTraP2 26.3.1"}, "notes": ["A carrier's mass is the harmonic mean over directions.", "The distance to the next band is the least at one k-point, among the states within 0.1 eV of the edge.", "A density-of-states mass gives the effective density of states at 300 K, and can lie under the conductivity mass where a band isn't parabolic.", "Spin–orbit coupling on its heavy atoms can change the masses markedly.", "Coordinates of k are in the reciprocal axes of the conventional cell.", "The remaining notes are on the crystal's structure and ground state.", "The gap in r²SCAN is typically 20 to 30% too narrow, by our tests."], "caution": "Some of these results are doubtful; see the notes after them.", "values": {"electron_mass_mₑ": 12, "electron_masses_by_direction_mₑ": {"at 7° from the normal to the ab plane": 9.5, "along b": 14, "at 7° from a": 15}, "electron_density_of_states_mass_mₑ": 11, "effective_density_of_conduction_states_at_300_K_per_cm3": 9.8e+20, "conduction_bottom_at": "zone-boundary point k = (0, 0.5, 0)", "distance_to_the_next_conduction_band_eV": 0.0, "hole_mass_mₑ": 7.0, "hole_masses_by_direction_mₑ": {"at 6° from c": 5.8, "along b": 7.0, "at 6° from the normal to the bc plane": 9.0}, "hole_density_of_states_mass_mₑ": 5.7, "effective_density_of_valence_states_at_300_K_per_cm3": 3.4e+20, "valence_top_at": "zone-boundary point k = (0.5, 0, 0)", "distance_to_the_next_valence_band_eV": 0.0}, "structure": {"cell": {"a": 8.658, "b": 8.936, "c": 14.926, "beta": 124.31}, "sites": [["Nb", "2a", 0, 0.2256, 0], ["Nb", "2a", 0.2252, 0.2089, 0.7304], ["Nb", "2a", 0.4997, 0.2787, 0.4984], ["Sb", "2a", 0.7313, 0.2773, 0.2354], ["P", "2a", 0.1272, 0.118, 0.4804], ["P", "2a", 0.3326, 0.363, 0.9717], ["P", "2a", 0.3773, 0.1402, 0.2588], ["P", "2a", 0.6195, 0.3426, 0.7623], ["P", "2a", 0.8225, 0.0017, 0.6031], ["P", "2a", 0.9066, 0.4877, 0.6142], ["O", "2a", -0.0212, 0.1182, 0.666], ["O", "2a", 0.0838, 0.3929, 0.6547], ["O", "2a", 0.1004, 0.0541, 0.9642], ["O", "2a", 0.1768, 0.3549, 0.9922], ["O", "2a", 0.2157, 0.1467, 0.6018], ["O", "2a", 0.1949, 0.1987, 0.1566], ["O", "2a", 0.2559, 0.282, 0.8628], ["O", "2a", 0.2751, 0.1656, 0.4587], ["O", "2a", 0.362, 0.4702, 0.4588], ["O", "2a", 0.3337, 0.0093, 0.7923], ["O", "2a", 0.4313, 0.2536, 0.3507], ["O", "2a", 0.47, 0.2852, 0.78], ["O", "2a", 0.512, 0.2908, 0.0597], ["O", "2a", 0.5302, 0.1232, 0.2404], ["O", "2a", 0.5652, 0.2941, 0.6489], ["O", "2a", 0.6374, 0.0882, 0.5367], ["O", "2a", 0.6343, 0.4921, 0.2774], ["O", "2a", 0.7313, 0.3872, 0.5439], ["O", "2a", 0.8023, 0.2578, 0.8469], ["O", "2a", 0.8299, 0.1011, 0.1849], ["O", "2a", 0.8483, 0.0819, 0.0218], ["O", "2a", 0.9101, 0.4419, 0.2063], ["O", "2a", 0.9016, 0.3942, 0.0362], ["O", "2a", 0.9475, 0.2012, 0.4116]], "relaxed_in": "r²SCAN", "starting_structure": "a calculated one from the Materials Project"}, "ground_state": {"method": "r²SCAN", "program": "dft", "energy_above_hull_meV_per_atom": 0, "magnetic_order": "none"}, "notes_on_the_results": {"notes": ["The remaining notes are on the crystal's structure and ground state.", "The crystal's relaxation moved far from the starting structure."], "on_the_method": {"known_error": "We have no test on bands as narrow as its electrons' and holes', whose masses depend strongly on the functional, and whose real carriers often hop as small polarons."}}, "run_times": {"this_property": ["r²SCAN single point with band energies, 5 runs (68 atoms, 12 k-points): from 63 s (bands at 22 k-points) to 18 min (bands at 320 k-points) on 16 vCPUs, summing to 35 min.", "BoltzTraP2, band interpolation and Boltzmann transport (68 atoms, 16 bands, 186 irreducible k-points): 3 s on 4 vCPUs (AMD EPYC).", "Together these used 9.4 vCPU-hours."]}}